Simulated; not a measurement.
{"formula": "Rh7Sn3", "space_group": "C2/m", "property": "Bader charges", "method": {"name": "r²SCAN, with Bader's analysis of the density", "program": "our DFT code", "known_error": "In our tests on over 100 crystals, our DFT code's and VASP's mean charges of an element differed by 0.01 e in the median, and by about 0.3 e at most, in perchlorates, where our DFT code's match a calculation with all the electrons."}, "notes": ["Sites are numbered by element in the order of the structure's list, and are given only where an element's atoms differ by 0.05 e or more.", "A Bader charge is not an oxidation state: in a salt it's usually smaller, and in an alloy it also counts how the atoms share the space.", "Our own script averages the atoms' charges, and gives any maximum of the density on a bond between two like atoms of a non-metal or metalloid to those atoms.", "Electrons between the atoms, as in an electride, count as an atom's unless the density has a maximum there.", "The values leave out spin–orbit coupling."], "values": {"mean_charges_e": {"Rh": -0.36, "Sn": 0.84}, "charges_of_unlike_sites_e": {"Rh1": -0.36, "Rh2": -0.43, "Rh3": -0.38, "Rh4": -0.27, "Sn1": 0.88, "Sn2": 0.82}, "mean_basin_volumes_Å3": {"Rh": 15.8, "Sn": 14.5}}, "structure": {"cell": {"a": 14.252, "b": 4.043, "c": 5.57, "beta": 105.65}, "sites": [["Rh", "2a", 0, 0, 0], ["Rh", "4i", 0.2036, 0, 0.6193], ["Rh", "4i", 0.3939, 0, 0.1813], ["Rh", "4i", 0.4043, 0, 0.6814], ["Sn", "2c", 0, 0, 0.5], ["Sn", "4i", 0.1915, 0, 0.1293]], "relaxed_in": "r²SCAN", "starting_structure": "a calculated one from the Alexandria database"}, "ground_state": {"method": "r²SCAN", "program": "our DFT code", "energy_above_hull_meV_per_atom": 30, "magnetic_order": "none"}, "run_times": {"this_property": ["Our DFT code, r²SCAN single point with Bader charges (10 atoms, 576 k-points): 19 s on 16 vCPUs (AMD EPYC)."]}}